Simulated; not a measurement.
{"formula": "Sr6Au2N", "space_group": "P2_1/c", "property": "Bader charges", "method": {"name": "r²SCAN, with Bader's analysis of the density", "program": "our DFT code", "known_error": "In our tests on over 100 crystals, our DFT code's and VASP's mean charges of an element differed by 0.01 e in the median, and by about 0.3 e at most, in perchlorates, where our DFT code's match a calculation with all the electrons."}, "notes": ["Sites are numbered by element in the order of the structure's list, and are given only where an element's atoms differ by 0.05 e or more.", "A Bader charge is not an oxidation state: in a salt it's usually smaller, and in an alloy it also counts how the atoms share the space.", "Our own script averages the atoms' charges, and gives any maximum of the density on a bond between two like atoms of a non-metal or metalloid to those atoms.", "Electrons between the atoms, as in an electride, count as an atom's unless the density has a maximum there.", "The values leave out spin–orbit coupling."], "values": {"mean_charges_e": {"Sr": 1.17, "Au": -2.47, "N": -2.06}, "charges_of_unlike_sites_e": {"Sr1": 1.14, "Sr2": 1.17, "Sr3": 1.19}, "mean_basin_volumes_Å3": {"Sr": 26.5, "Au": 61.4, "N": 22.1}}, "structure": {"cell": {"a": 7.289, "b": 8.057, "c": 12.506, "beta": 124.14}, "sites": [["Sr", "4e", 0.1138, 0.0351, 0.2342], ["Sr", "4e", 0.2128, 0.7109, 0.0593], ["Sr", "4e", 0.3533, 0.1615, 0.0566], ["Au", "4e", 0.2907, 0.1017, 0.7528], ["N", "2a", 0, 0, 0]], "relaxed_in": "r²SCAN", "starting_structure": "a calculated one from the Alexandria database"}, "ground_state": {"method": "r²SCAN", "program": "our DFT code", "energy_above_hull_meV_per_atom": 7, "magnetic_order": "none"}, "run_times": {"this_property": ["Our DFT code, r²SCAN single point with Bader charges (18 atoms, 144 k-points): 32 s on 16 vCPUs (AMD EPYC)."]}}